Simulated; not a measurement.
{"formula": "LuScO3", "space_group": "Pnma", "property": "large polarons", "method": {"name": "r²SCAN, by Fröhlich's model and Feynman's solution of it, from the band masses, the Born charges and the vibrations at Γ", "program": "dft", "known_error": "In our tests on six simple semiconductors and halides, the electrons' coupling lay within 20% of the value that follows from measurements in five (listed by Devreese, arXiv:cond-mat/0004497) and was half of it in CuCl (whose measured phonon we took from memory), and holes, edges of d or f bands and compounds of Pb, Bi or Po weren't tested."}, "notes": ["r²SCAN puts lutetium's filled 4f level too high, which may make the holes too heavy. In our tests on 66 wide-gap oxides of Lu, their conductivity mass in r²SCAN was typically 1.5 times that on HSE06's bands, and in 20 it was over twice that.", "Masses are in electron masses, at the polar phonons' energy from each band edge, and α is the Fröhlich coupling. The model leaves out short-range forces, which can trap a carrier whatever its α.", "Here k is in the reciprocal vectors of the cell that is given.", "The remaining notes are on the crystal's structure and ground state.", "The gap in r²SCAN is typically 20 to 30% too narrow, by our tests."], "structure": {"cell": {"a": 5.647, "b": 7.896, "c": 5.338}, "sites": [["Lu", "4c", 0.0639, 0.25, 0.4772], ["Sc", "4a", 0, 0, 0], ["O", "4c", 0.4362, 0.25, 0.6392], ["O", "8d", 0.1922, 0.5729, 0.6887]], "relaxed_in": "r²SCAN", "starting_structure": "a calculated one from the Materials Project"}, "values": {"electron_frohlich_coupling": null, "electron_polaron_binding_meV": null, "electron_polaron_mass_m_e": null, "hole_frohlich_coupling": 4.77, "hole_polaron_binding_meV": 348, "hole_polaron_mass_m_e": null, "mean_longitudinal_polar_phonon_meV": 66}, "ground_state": {"method": "r²SCAN", "program": "dft", "energy_above_hull_meV_per_atom": 43, "magnetic_order": "none"}, "notes_on_the_results": {"notes": ["ε∞ is 4.39 and ε₀ is 29.1, and 1/ε∞ − 1/ε₀, as a mean over directions, is 0.192. The longitudinal polar modes that screen most lie between 26 and 87 meV. One mean stands for them only roughly.", "Electrons, at the zone-boundary point k = (0.5, 0, 0.5): the conductivity mass is 2.5, and α uses ⟨√m⟩² = 2.2, over 2 bands. Summed over the polar modes, α is 4.27, and with a mean phonon of 66 meV the length √(ħ/2mω) is 5.1 Å. The polaron is bound by 299 meV, and its mass is 7.3. The bands' mixing, which is left out, would make the polaron heavier. So heavy a carrier, with so short a length, may really be a small polaron, which this model doesn't describe. The band is no ellipsoid, and by a rough estimate its warping could change the polaron's mass by over a fifth. None of these numbers for the electrons counts as a value, since in r²SCAN another valley at Γ, or a flat stretch of the band, lies within 0.05 eV of their edge, and the model leaves that out.", "Holes, at Γ: the conductivity mass is 2.7, and α uses ⟨√m⟩² = 3.0. Summed over the polar modes, α is 4.77, and with a mean phonon of 68 meV the length √(ħ/2mω) is 4.3 Å. The polaron is bound by 348 meV, and its mass is 21. With the band's anisotropy, the coupling adds to the polaron's mass, to first order, as α = 7.66 would in a round band. By direction and band, the masses run from about 0.69 to 20 or more, so one mass stands for them only roughly. The polaron's mass counts as no value, since at so strong a coupling it rises steeply with any error in α, and the carrier may trap itself. Many carriers would lie further from the edge than the band was followed, so the conductivity mass and the polaron's mass are rough.", "Each band within 0.12 eV of an edge is calculated out to 0.4 Å⁻¹ from it, and interpolated smoothly between the calculated directions. The conductivity mass is from the carriers' mean squared speed in those bands, by Boltzmann's weights. Their kT is set to two fifths of the phonons' energy, so that a parabolic band's current would be carried at that energy.", "For the coupling and the range of masses, a band is taken as a parabola in each direction, which understates α and the polaron's mass where it flattens further out. Where it doesn't reach the phonons' energy, the parabola is fitted where it comes nearest to that, and is rough. In the coupling, a split-off band counts by its Boltzmann factor at 300 K, or is left out if it's over 0.04 eV away and flat in some direction. A polaron's mass is the conductivity mass times the factor that Feynman's whole solution gives for the ellipsoid that best fits its band."]}, "run_times": {"this_property": ["r²SCAN DFPT Γ-point phonons, permittivity and Born charges with their ground state (20 atoms, 36 k-points, further k-points of its own for the field's response): 43 s on 16 vCPUs (AMD EPYC).", "r²SCAN single point with band energies, 2 runs (20 atoms, 36 k-points, bands at 56 k-points): 9 to 12 s each on 16 vCPUs (AMD EPYC).", "r²SCAN single point with band energies, 13 runs (20 atoms, 36 k-points): from 7 s to 29 s (both of those: bands at 10 k-points) on 4 vCPUs, summing to 3.7 min.", "Together these used 32 vCPU-minutes."]}}